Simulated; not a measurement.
{"pair": "Cl–Ir", "atomic_numbers": [17, 77], "series": ["Short-range repulsion between Cl and another atom", "Short-range repulsion between Ir and another atom"], "about": "The energy of two neutral atoms as they're pushed together, over that of the separate atoms in the same method. It sets how an ion scatters and slows in plasma etching, sputtering and implantation. Each value is that of the lowest electronic state found with the nuclei at rest. A real collision can be too fast to stay in that state, and can eject electrons, and in a solid the neighbours change the last few eV.", "method": "All-electron calculations in PySCF, spin-unrestricted, with scalar relativity (spin-free X2C), Gaussian nuclei, density fitting and no spin–orbit coupling. The basis is Dyall's uncontracted all-electron triple-zeta one, to which we added even-tempered diffuse functions, and d and f functions in its gaps. It has no counterpoise correction. Of the functionals, r²SCAN is the main one, and only ωB97M-V has a term for dispersion.", "search": "At each distance r²SCAN searched the spins and the numbers of filled σ, π, δ and φ orbitals, in the like double-zeta basis, with real orbitals and the symmetry C2v. It moved one electron at a time, tried the neighbouring distances' configurations and orbitals, and tried opposite spins on the two atoms. The other methods ranked up to twelve of its configurations within 2 eV of its lowest, in that basis. Its own lowest few and each of theirs were then run in the triple-zeta basis, where each method gives its lowest. They all start from r²SCAN's orbitals, so they can miss a state that it puts higher or lacks, as where Hartree–Fock would part the two spins further, or slide into another of the same symmetry. No solution's stability was tested, so one may be a saddle point, and too high. For each free atom, up to eight within 2 eV were run in every method. A d-block atom was also run from every high-spin filling of its s and d orbitals, and of their hybrids. Under about 100 eV, Hartree–Fock then made a like search of its own for the pair, and gives the lower of its two results. MP2 and CCSD(T) weren't run on that search's states.", "correlated_methods": "CCSD(T) is unrestricted MP2 in the triple-zeta basis, plus the difference between CCSD(T) and MP2 in the double-zeta one, without its highest empty orbitals. For the pair it's the lowest over the configurations that are lowest in r²SCAN, ωB97M-V or MP2. A run with an amplitude over 0.6 has broken down, and isn't counted, for the pair or for an atom. CCSD(T) also needs the same Hartree–Fock determinant in both bases. So under 100 eV it isn't given where a jump in the difference between their MP2 correlation energies suggests otherwise, as at about 0.2% of points. MP2 and CCSD(T) correlate the outer 16 of the 94 electrons, and are given only at distances where a gap still lies between those and the rest. In MP2 tests of four heavy pairs that freeze shallow shells, that raised the repulsion by up to 4% at 20 to 110 eV, and by up to 16% at a few eV.", "formulas": "ZBL, Kr–C and Molière aren't calculations of this pair. They're the general screened Coulomb formulas that simulators of sputtering and implantation use, with the last two on Firsov's screening length, as in SDTrimSP's manual (Mutzke et al., report IPP 2019-02).", "numerical_checks": "A sample of 89 pairs was searched again, about twice as widely. Atoms with open d shells are the hardest to search, and there is one such atom in 39 of those pairs, and two in 14. Of the sample's 1845 distances, the second search was over 0.05 eV lower at 5 (at worst by 0.08 eV, for Mg–La at 2.2 Å, or 4% of its energy of 2.11 eV), and the first at 4 (at worst by 0.12 eV, for Br–Zr at 2 Å, or 7.1% of its energy of -1.67 eV). At 24 test geometries of 12 pairs, a much finer grid, exact integrals on the same density, and dropping fewer nearly dependent functions each moved r²SCAN's repulsion by at most 0.004 eV, and at most 0.7%.", "lab_check": "This sort of pair hasn't been checked against measurements, which we have only for pairs of noble gases. Pairs of noble gases missed our check against 26 curves of 14 pairs, which were fitted to the scattering of fast beams between 1954 and 1974, and mostly come from one review (Leonas, Sov. Phys. Usp. 15, 266 (1973)). At the middles of those curves, from 0.4 to 78 eV, r²SCAN's closest approach is off by a mean 5.4% (the mark was 5%, the signed mean is +3.7% and the worst 13%), CCSD(T)'s by 5.4% and the ZBL formula's by 9.7%. In its changes between pairs, of a mean 0.61 Å, r²SCAN is off by 21% (the mark was a third), with the right sign in 219 of the 222 over 0.1 Å.", "doubts": ["All the methods lack spin–orbit coupling, which is strong in Ir. In rough tests of six pairs with W, Pt, Pb or Bi (smeared r²SCAN without spin, in the double-zeta basis), it raised the repulsion by 8 to 48% at 2 to 5 eV, and moved it by up to 5% near 35 eV, and by at most 0.6% over 200 eV. So the last few eV are probably too low, and the free atom's spin needn't be the real one's."], "free_atoms_in_r²SCAN": {"Cl": {"spin": 1, "highest_filled_level_eV": -8.44}, "Ir": {"spin": 3, "highest_filled_level_eV": -5.71}}, "energies_eV": [{"distance_Å": 0.3, "r²SCAN": 7615.6, "LDA": 7598.7, "PBE0": 7612.1, "ωB97M-V": 7615.5, "Hartree–Fock": 7621.8, "ZBL": 8255.0, "Kr–C": 7692.6, "Molière": 8150.1}, {"distance_Å": 0.35, "r²SCAN": 5103.5, "LDA": 5088.8, "PBE0": 5100.7, "ωB97M-V": 5103.8, "Hartree–Fock": 5109.7, "ZBL": 5546.9, "Kr–C": 5152.8, "Molière": 5709.0}, {"distance_Å": 0.4, "r²SCAN": 3531.0, "LDA": 3518.1, "PBE0": 3528.7, "ωB97M-V": 3531.3, "Hartree–Fock": 3536.9, "MP2": 3532.9, "CCSD(T)": 3534.1, "ZBL": 3856.6, "Kr–C": 3563.6, "Molière": 4124.4}, {"distance_Å": 0.45, "r²SCAN": 2489.8, "LDA": 2479.1, "PBE0": 2488.1, "ωB97M-V": 2490.0, "Hartree–Fock": 2494.6, "MP2": 2490.8, "CCSD(T)": 2492.0, "ZBL": 2755.9, "Kr–C": 2528.9, "Molière": 3045.9}, {"distance_Å": 0.5, "r²SCAN": 1792.6, "LDA": 1783.6, "PBE0": 1791.5, "ωB97M-V": 1792.9, "Hartree–Fock": 1797.0, "MP2": 1793.1, "CCSD(T)": 1794.3, "ZBL": 2013.7, "Kr–C": 1833.4, "Molière": 2286.1}, {"distance_Å": 0.6, "r²SCAN": 992.4, "LDA": 985.4, "PBE0": 991.9, "ωB97M-V": 992.8, "Hartree–Fock": 996.9, "MP2": 993.0, "CCSD(T)": 994.1, "ZBL": 1132.7, "Kr–C": 1014.5, "Molière": 1332.7}, {"distance_Å": 0.7, "r²SCAN": 585.0, "LDA": 579.1, "PBE0": 584.7, "ωB97M-V": 585.4, "Hartree–Fock": 589.9, "MP2": 585.8, "CCSD(T)": 587.0, "ZBL": 671.4, "Kr–C": 591.8, "Molière": 801.8}, {"distance_Å": 0.8, "r²SCAN": 352.8, "LDA": 347.7, "PBE0": 352.7, "ωB97M-V": 353.2, "Hartree–Fock": 358.1, "MP2": 353.4, "CCSD(T)": 354.7, "ZBL": 413.8, "Kr–C": 358.8, "Molière": 493.0}, {"distance_Å": 0.9, "r²SCAN": 213.6, "LDA": 209.6, "PBE0": 213.7, "ωB97M-V": 214.4, "Hartree–Fock": 218.5, "MP2": 213.9, "CCSD(T)": 215.2, "ZBL": 262.9, "Kr–C": 223.9, "Molière": 308.1}, {"distance_Å": 1.0, "r²SCAN": 130.3, "LDA": 126.8, "PBE0": 130.4, "ωB97M-V": 131.2, "Hartree–Fock": 135.0, "MP2": 130.2, "CCSD(T)": 131.5, "ZBL": 171.3, "Kr–C": 142.8, "Molière": 194.9}, {"distance_Å": 1.1, "r²SCAN": 79.4, "LDA": 76.38, "PBE0": 79.57, "ωB97M-V": 80.27, "Hartree–Fock": 84.16, "MP2": 79.0, "CCSD(T)": 80.32, "ZBL": 114.0, "Kr–C": 92.51, "Molière": 124.6}, {"distance_Å": 1.2, "r²SCAN": 48.21, "LDA": 45.51, "PBE0": 48.4, "ωB97M-V": 49.06, "Hartree–Fock": 52.85, "MP2": 47.64, "CCSD(T)": 49.0, "ZBL": 77.38, "Kr–C": 60.7, "Molière": 80.32}, {"distance_Å": 1.3, "r²SCAN": 28.62, "LDA": 26.17, "PBE0": 28.83, "ωB97M-V": 29.45, "Hartree–Fock": 33.16, "MP2": 28.06, "CCSD(T)": 29.35, "ZBL": 53.44, "Kr–C": 40.21, "Molière": 52.13}, {"distance_Å": 1.4, "r²SCAN": 16.12, "LDA": 13.89, "PBE0": 16.34, "ωB97M-V": 16.91, "Hartree–Fock": 20.5, "MP2": 15.66, "CCSD(T)": 16.81, "ZBL": 37.5, "Kr–C": 26.85, "Molière": 34.04}, {"distance_Å": 1.5, "r²SCAN": 8.126, "LDA": 6.092, "PBE0": 8.358, "ωB97M-V": 8.857, "Hartree–Fock": 12.26, "MP2": 7.818, "CCSD(T)": 8.784, "ZBL": 26.7, "Kr–C": 18.04, "Molière": 22.34}, {"distance_Å": 1.6, "r²SCAN": 3.072, "LDA": 1.218, "PBE0": 3.305, "ωB97M-V": 3.728, "Hartree–Fock": 6.915, "MP2": 2.92, "CCSD(T)": 3.69, "ZBL": 19.26, "Kr–C": 12.18, "Molière": 14.73}, {"distance_Å": 1.8, "r²SCAN": -1.873, "LDA": -3.411, "PBE0": -1.656, "ωB97M-V": -1.392, "Hartree–Fock": 1.312, "MP2": -1.793, "CCSD(T)": -1.354, "ZBL": 10.39, "Kr–C": 5.629, "Molière": 6.472}, {"distance_Å": 2.0, "r²SCAN": -3.399, "LDA": -4.608, "PBE0": -3.214, "ωB97M-V": -3.147, "Hartree–Fock": -0.991, "MP2": -3.198, "CCSD(T)": -2.918, "ZBL": 5.829, "Kr–C": 2.636, "Molière": 2.88}], "closest_approach": {"about": "The turning point of a head-on collision with that energy in the centre-of-mass frame, by interpolating each method's energies.", "values": [{"energy_eV": 1, "distance_Å": {"r²SCAN": 1.66, "LDA": 1.606, "PBE0": 1.668, "ωB97M-V": 1.681, "Hartree–Fock": 1.818, "MP2": 1.658, "CCSD(T)": 1.68, "ZBL": 2.676, "Kr–C": 2.259, "Molière": 2.265}, "formulas'_errors_in_%_of_r²SCAN's_distance": {"ZBL": 61.2, "Kr–C": 36.1, "Molière": 36.4}, "of_the_methods_but_Hartree–Fock": {"spread_in_%_of_r²SCAN's_distance": 4.5, "against_ZBL": "all stop the atoms closer together"}}, {"energy_eV": 3, "distance_Å": {"r²SCAN": 1.602, "LDA": 1.557, "PBE0": 1.608, "ωB97M-V": 1.619, "Hartree–Fock": 1.72, "MP2": 1.598, "CCSD(T)": 1.618, "ZBL": 2.244, "Kr–C": 1.966, "Molière": 1.99}, "formulas'_errors_in_%_of_r²SCAN's_distance": {"ZBL": 40.1, "Kr–C": 22.7, "Molière": 24.2}, "of_the_methods_but_Hartree–Fock": {"spread_in_%_of_r²SCAN's_distance": 3.9, "against_ZBL": "all stop the atoms closer together"}}, {"energy_eV": 10, "distance_Å": {"r²SCAN": 1.472, "LDA": 1.444, "PBE0": 1.475, "ωB97M-V": 1.483, "Hartree–Fock": 1.537, "MP2": 1.467, "CCSD(T)": 1.482, "ZBL": 1.813, "Kr–C": 1.651, "Molière": 1.694}, "formulas'_errors_in_%_of_r²SCAN's_distance": {"ZBL": 23.1, "Kr–C": 12.1, "Molière": 15.1}, "of_the_methods_but_Hartree–Fock": {"spread_in_%_of_r²SCAN's_distance": 2.6, "against_ZBL": "all stop the atoms closer together"}}, {"energy_eV": 30, "distance_Å": {"r²SCAN": 1.291, "LDA": 1.276, "PBE0": 1.293, "ωB97M-V": 1.296, "Hartree–Fock": 1.321, "MP2": 1.288, "CCSD(T)": 1.296, "ZBL": 1.465, "Kr–C": 1.372, "Molière": 1.43}, "formulas'_errors_in_%_of_r²SCAN's_distance": {"ZBL": 13.5, "Kr–C": 6.3, "Molière": 10.7}, "of_the_methods_but_Hartree–Fock": {"spread_in_%_of_r²SCAN's_distance": 1.6, "against_ZBL": "all stop the atoms closer together"}}, {"energy_eV": 100, "distance_Å": {"r²SCAN": 1.053, "LDA": 1.047, "PBE0": 1.054, "ωB97M-V": 1.055, "Hartree–Fock": 1.063, "MP2": 1.053, "CCSD(T)": 1.056, "ZBL": 1.133, "Kr–C": 1.082, "Molière": 1.15}, "formulas'_errors_in_%_of_r²SCAN's_distance": {"ZBL": 7.6, "Kr–C": 2.7, "Molière": 9.2}, "of_the_methods_but_Hartree–Fock": {"spread_in_%_of_r²SCAN's_distance": 0.8, "against_ZBL": "all stop the atoms closer together"}}, {"energy_eV": 300, "distance_Å": {"r²SCAN": 0.832, "LDA": 0.829, "PBE0": 0.832, "ωB97M-V": 0.833, "Hartree–Fock": 0.836, "MP2": 0.833, "CCSD(T)": 0.833, "ZBL": 0.87, "Kr–C": 0.837, "Molière": 0.906}, "formulas'_errors_in_%_of_r²SCAN's_distance": {"ZBL": 4.6, "Kr–C": 0.6, "Molière": 8.8}, "of_the_methods_but_Hartree–Fock": {"spread_in_%_of_r²SCAN's_distance": 0.5, "against_ZBL": "all stop the atoms closer together"}}, {"energy_eV": 1000, "distance_Å": {"r²SCAN": 0.599, "LDA": 0.597, "PBE0": 0.599, "ωB97M-V": 0.599, "Hartree–Fock": 0.599, "MP2": 0.599, "CCSD(T)": 0.599, "ZBL": 0.623, "Kr–C": 0.603, "Molière": 0.656}, "formulas'_errors_in_%_of_r²SCAN's_distance": {"ZBL": 4.1, "Kr–C": 0.7, "Molière": 9.6}, "of_the_methods_but_Hartree–Fock": {"spread_in_%_of_r²SCAN's_distance": 0.3, "against_ZBL": "all stop the atoms closer together"}}, {"energy_eV": 3000, "distance_Å": {"r²SCAN": 0.423, "LDA": 0.4224, "PBE0": 0.4229, "ωB97M-V": 0.423, "Hartree–Fock": 0.4232, "MP2": 0.423, "CCSD(T)": 0.423, "ZBL": 0.437, "Kr–C": 0.4247, "Molière": 0.4526}, "formulas'_errors_in_%_of_r²SCAN's_distance": {"ZBL": 3.3, "Kr–C": 0.4, "Molière": 7.0}, "of_the_methods_but_Hartree–Fock": {"spread_in_%_of_r²SCAN's_distance": 0.1, "against_ZBL": "all stop the atoms closer together"}}]}, "momentum_transfer_cross_section": {"about": "The classical scattering integral of 1 − cos θ over the impact area, at that energy in the centre-of-mass frame, by our own quadrature. A calculated curve counts only where it's positive, so the pair's attraction is left out. The nuclear stopping is the energy that the moving atom loses to one at rest, integrated over the impact area, and so is that area times half its loss in a head-on collision. It's for the elements' mean masses, and leaves out electronic stopping.", "values": [{"energy_eV": 100, "area_Å²": {"r²SCAN": 4.01, "LDA": 3.95, "PBE0": 4.01, "ωB97M-V": 4.02, "Hartree–Fock": 4.1, "MP2": 4.0, "CCSD(T)": 4.02, "ZBL": 4.71, "Kr–C": 4.26, "Molière": 4.74}, "formulas'_errors_in_%_of_r²SCAN's_area": {"ZBL": 17.5, "Kr–C": 6.2, "Molière": 18.3}, "nuclear_stopping": {"Cl on Ir": {"energy_in_the_laboratory_eV": 118, "eV_Å²": {"r²SCAN": 125.0, "ZBL": 147.0}}, "Ir on Cl": {"energy_in_the_laboratory_eV": 642, "eV_Å²": {"r²SCAN": 677.0, "ZBL": 795.0}}}}, {"energy_eV": 300, "area_Å²": {"r²SCAN": 2.58, "LDA": 2.56, "PBE0": 2.58, "ωB97M-V": 2.59, "Hartree–Fock": 2.6, "MP2": 2.58, "CCSD(T)": 2.59, "ZBL": 2.85, "Kr–C": 2.63, "Molière": 3.04}, "formulas'_errors_in_%_of_r²SCAN's_area": {"ZBL": 10.3, "Kr–C": 1.9, "Molière": 17.7}, "nuclear_stopping": {"Cl on Ir": {"energy_in_the_laboratory_eV": 355, "eV_Å²": {"r²SCAN": 241.0, "ZBL": 266.0}}, "Ir on Cl": {"energy_in_the_laboratory_eV": 1927, "eV_Å²": {"r²SCAN": 1310.0, "ZBL": 1440.0}}}}, {"energy_eV": 1000, "area_Å²": {"r²SCAN": 1.41, "LDA": 1.4, "PBE0": 1.41, "ωB97M-V": 1.41, "Hartree–Fock": 1.42, "MP2": 1.41, "CCSD(T)": 1.41, "ZBL": 1.52, "Kr–C": 1.42, "Molière": 1.68}, "formulas'_errors_in_%_of_r²SCAN's_area": {"ZBL": 7.5, "Kr–C": 0.3, "Molière": 19.0}, "nuclear_stopping": {"Cl on Ir": {"energy_in_the_laboratory_eV": 1184, "eV_Å²": {"r²SCAN": 440.0, "ZBL": 473.0}}, "Ir on Cl": {"energy_in_the_laboratory_eV": 6422, "eV_Å²": {"r²SCAN": 2380.0, "ZBL": 2560.0}}}}, {"energy_eV": 3000, "area_Å²": {"r²SCAN": 0.727, "LDA": 0.725, "PBE0": 0.727, "ωB97M-V": 0.727, "Hartree–Fock": 0.727, "MP2": 0.727, "CCSD(T)": 0.727, "ZBL": 0.78, "Kr–C": 0.734, "Molière": 0.857}, "formulas'_errors_in_%_of_r²SCAN's_area": {"ZBL": 7.3, "Kr–C": 1.0, "Molière": 17.9}, "nuclear_stopping": {"Cl on Ir": {"energy_in_the_laboratory_eV": 3553, "eV_Å²": {"r²SCAN": 679.0, "ZBL": 729.0}}, "Ir on Cl": {"energy_in_the_laboratory_eV": 19267, "eV_Å²": {"r²SCAN": 3680.0, "ZBL": 3950.0}}}}]}, "electronic_states": {"about": "In r²SCAN. The screening is the energy as a share of the bare nuclei's repulsion. The spin is the excess of electrons with one spin over those with the other, or 2S. Where S² is well over S(S + 1), the determinant mixes several spin states, and its spin needn't be the true ground state's. Other methods' spins are given where their lowest configuration's differs. A dipole is positive if the second atom's end is. The next configuration's energy is over the lowest's, and is given only where one that was run lies within 1 eV. It has to differ in its numbers of σ, π, δ or φ electrons, or of doubly filled orbitals.", "values": [{"distance_Å": 0.3, "screening": 0.121, "electrons": "34 σ, 40 π, 16 δ, 4 φ", "spin": 0, "S²": 0.0, "highest_filled_level_eV": -5.3, "dipole_D": -4.56, "starts_tried": 5}, {"distance_Å": 0.35, "screening": 0.0948, "electrons": "34 σ, 40 π, 16 δ, 4 φ", "spin": 0, "S²": 0.0, "highest_filled_level_eV": -6.68, "dipole_D": -2.98, "starts_tried": 5}, {"distance_Å": 0.4, "screening": 0.0749, "electrons": "34 σ, 40 π, 16 δ, 4 φ", "spin": 0, "S²": 0.0, "highest_filled_level_eV": -6.56, "dipole_D": -2.37, "starts_tried": 5}, {"distance_Å": 0.45, "screening": 0.0594, "electrons": "34 σ, 40 π, 16 δ, 4 φ", "spin": 0, "S²": 0.0, "highest_filled_level_eV": -6.65, "dipole_D": -2.11, "starts_tried": 5}, {"distance_Å": 0.5, "screening": 0.0476, "electrons": "34 σ, 40 π, 16 δ, 4 φ", "spin": 0, "S²": 0.0, "highest_filled_level_eV": -6.93, "dipole_D": -1.73, "starts_tried": 5}, {"distance_Å": 0.6, "screening": 0.0316, "electrons": "34 σ, 40 π, 16 δ, 4 φ", "spin": 0, "S²": 0.0, "highest_filled_level_eV": -7.08, "dipole_D": -0.45, "starts_tried": 5}, {"distance_Å": 0.7, "screening": 0.0217, "electrons": "34 σ, 40 π, 16 δ, 4 φ", "spin": 0, "S²": 0.0, "highest_filled_level_eV": -7.21, "dipole_D": 1.39, "starts_tried": 5}, {"distance_Å": 0.8, "screening": 0.015, "electrons": "34 σ, 40 π, 16 δ, 4 φ", "spin": 0, "S²": 0.0, "highest_filled_level_eV": -6.01, "dipole_D": 3.41, "starts_tried": 8}, {"distance_Å": 0.9, "screening": 0.0102, "electrons": "35 σ, 39 π, 16 δ, 4 φ", "spin": 2, "S²": 2.01, "highest_filled_level_eV": -5.48, "dipole_D": 0.03, "next_configuration_eV": 0.53, "starts_tried": 11}, {"distance_Å": 1.0, "screening": 0.00691, "electrons": "36 σ, 38 π, 16 δ, 4 φ", "spin": 2, "S²": 2.01, "highest_filled_level_eV": -5.11, "dipole_D": -0.72, "next_configuration_eV": 0.32, "starts_tried": 12}, {"distance_Å": 1.1, "screening": 0.00463, "electrons": "36 σ, 38 π, 16 δ, 4 φ", "spin": 2, "S²": 2.01, "highest_filled_level_eV": -5.67, "dipole_D": 0.22, "starts_tried": 11}, {"distance_Å": 1.2, "screening": 0.00307, "electrons": "36 σ, 38 π, 16 δ, 4 φ", "spin": 2, "S²": 2.01, "highest_filled_level_eV": -5.41, "dipole_D": 0.65, "starts_tried": 16}, {"distance_Å": 1.3, "screening": 0.00197, "electrons": "36 σ, 38 π, 16 δ, 4 φ", "spin": 2, "S²": 2.01, "highest_filled_level_eV": -5.34, "dipole_D": 0.76, "starts_tried": 16}, {"distance_Å": 1.4, "screening": 0.0012, "electrons": "36 σ, 38 π, 16 δ, 4 φ", "spin": 2, "S²": 2.02, "highest_filled_level_eV": -5.41, "dipole_D": 0.72, "starts_tried": 16}, {"distance_Å": 1.5, "screening": 0.000647, "electrons": "36 σ, 38 π, 16 δ, 4 φ", "spin": 2, "S²": 2.02, "highest_filled_level_eV": -5.57, "dipole_D": 0.65, "starts_tried": 16}, {"distance_Å": 1.6, "screening": 0.000261, "electrons": "36 σ, 38 π, 16 δ, 4 φ", "spin": 2, "S²": 2.02, "highest_filled_level_eV": -5.47, "dipole_D": 0.63, "starts_tried": 18}, {"distance_Å": 1.8, "screening": -0.000179, "electrons": "36 σ, 38 π, 16 δ, 4 φ", "spin": 2, "S²": 2.03, "highest_filled_level_eV": -5.17, "dipole_D": 0.9, "next_configuration_eV": 0.34, "starts_tried": 18}, {"distance_Å": 2.0, "screening": -0.000361, "electrons": "36 σ, 39 π, 15 δ, 4 φ", "spin": 2, "S²": 2.01, "highest_filled_level_eV": -5.43, "dipole_D": 1.96, "next_configuration_eV": 0.07, "starts_tried": 22}]}, "convergence_with_the_basis": [{"distance_Å": 0.4, "r²SCAN_eV": {"double_zeta": 3561.5, "triple_zeta": 3531.0, "quadruple_zeta": 3526.7}, "triple_over_quadruple_in_%": 0.1}, {"distance_Å": 0.8, "r²SCAN_eV": {"double_zeta": 358.9, "triple_zeta": 352.8, "quadruple_zeta": 351.5}, "triple_over_quadruple_in_%": 0.4}, {"distance_Å": 1.3, "r²SCAN_eV": {"double_zeta": 29.9, "triple_zeta": 28.62, "quadruple_zeta": 28.44}, "triple_over_quadruple_in_%": 0.6}, {"distance_Å": 1.6, "r²SCAN_eV": {"double_zeta": 3.54, "triple_zeta": 3.072, "quadruple_zeta": 3.014}, "triple_over_quadruple_in_%": 1.9}], "against_VASP": {"about": "How close VASP's PAW files can come. These are other runs than those above: r²SCAN without spin and with Fermi smearing of 0.3 eV, for the pair and its atoms, so that both codes treat spin and occupations alike. The values are free energies. VASP had its PBE-made files, a cubic box of 11 Å and the stated cutoff. Its error is against PySCF with all electrons, and includes those of its frozen cores, its overlapping spheres, its cutoff and its box, and that of PySCF's basis. The box's reached 3.5% in tests with Cs, at 3 eV. VASP's error is given as a percentage only where the all-electron repulsion is over 3 eV. A null is a run that didn't converge or finish, as VASP's may not where its spheres overlap far.", "values": [{"distance_Å": 1.0, "all_electrons_eV": 129.8, "VASP_eV": {"Cl and Ir at 400 eV": 102.7, "Cl_h and Ir_sv_GW at 900 eV": 118.6}, "error_in_%": {"Cl and Ir at 400 eV": -20.8, "Cl_h and Ir_sv_GW at 900 eV": -8.6}}, {"distance_Å": 1.1, "all_electrons_eV": 79.06, "VASP_eV": {"Cl and Ir at 400 eV": 70.66, "Cl_h and Ir_sv_GW at 900 eV": 75.03}, "error_in_%": {"Cl and Ir at 400 eV": -10.6, "Cl_h and Ir_sv_GW at 900 eV": -5.1}}, {"distance_Å": 1.2, "all_electrons_eV": 47.84, "VASP_eV": {"Cl and Ir at 400 eV": 47.1, "Cl_h and Ir_sv_GW at 900 eV": 46.73}, "error_in_%": {"Cl and Ir at 400 eV": -1.5, "Cl_h and Ir_sv_GW at 900 eV": -2.3}}, {"distance_Å": 1.3, "all_electrons_eV": 28.24, "VASP_eV": {"Cl and Ir at 400 eV": 29.66, "Cl_h and Ir_sv_GW at 900 eV": 28.05}, "error_in_%": {"Cl and Ir at 400 eV": 5.0, "Cl_h and Ir_sv_GW at 900 eV": -0.7}}, {"distance_Å": 1.4, "all_electrons_eV": 15.74, "VASP_eV": {"Cl and Ir at 400 eV": 17.2, "Cl_h and Ir_sv_GW at 900 eV": 15.74}, "error_in_%": {"Cl and Ir at 400 eV": 9.3, "Cl_h and Ir_sv_GW at 900 eV": 0.0}}, {"distance_Å": 1.5, "all_electrons_eV": 7.75, "VASP_eV": {"Cl and Ir at 400 eV": 8.754, "Cl_h and Ir_sv_GW at 900 eV": 7.75}, "error_in_%": {"Cl and Ir at 400 eV": 13.0, "Cl_h and Ir_sv_GW at 900 eV": 0.0}}, {"distance_Å": 1.6, "all_electrons_eV": 2.686, "VASP_eV": {"Cl and Ir at 400 eV": 3.279, "Cl_h and Ir_sv_GW at 900 eV": 2.668}}, {"distance_Å": 1.8, "all_electrons_eV": -2.358, "VASP_eV": {"Cl and Ir at 400 eV": -2.177, "Cl_h and Ir_sv_GW at 900 eV": -2.38}}, {"distance_Å": 2.0, "all_electrons_eV": -3.948, "VASP_eV": {"Cl and Ir at 400 eV": -3.883, "Cl_h and Ir_sv_GW at 900 eV": -3.96}}, {"distance_Å": 2.2, "all_electrons_eV": -4.07, "VASP_eV": {"Cl and Ir at 400 eV": -4.035, "Cl_h and Ir_sv_GW at 900 eV": -4.071}}]}, "run_times": ["a free atom's levels in PySCF, in r²SCAN and then Hartree–Fock, to choose its frozen core, 2 runs (1 atoms): 2 to 10 s each on 16 vCPUs (AMD EPYC).", "all-electron runs of a free atom in PySCF: a search of its configurations in r²SCAN, and then LDA, PBE0, ωB97M-V, Hartree–Fock, MP2 and CCSD(T), 2 runs (1 atoms): 6 to 340 s each on 16 vCPUs (AMD EPYC).", "all-electron runs of the pair at each distance in PySCF: a search of its configurations in r²SCAN, and then LDA, PBE0, ωB97M-V, Hartree–Fock, MP2 and CCSD(T) (2 atoms): 2,604 s on 32 vCPUs (AMD EPYC).", "a search of the pair's configurations, in all-electron Hartree–Fock in PySCF (2 atoms): 2,738 s on 16 vCPUs (AMD EPYC).", "all-electron runs of a free atom in PySCF, from each high-spin filling of its s and d orbitals: r²SCAN, LDA, PBE0, ωB97M-V, Hartree–Fock, MP2 and CCSD(T) (1 atoms): 779 s on 16 vCPUs (AMD EPYC).", "all-electron r²SCAN single points without spin in PySCF, of the pair and its atoms (2 atoms): 131 s on 16 vCPUs (AMD EPYC)."]}